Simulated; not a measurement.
{"formula": "Ti2PdBi", "space_group": "P-3m1", "property": "one free layer's structure and bands, and the energy to peel it off the crystal", "method": {"name": "r²SCAN+rVV10", "program": "dft", "known_error": "Layers with moments or a Hubbard U are all but untested against measurement, and in our tests of r²SCAN+rVV10 on others its exfoliation energies lay within the wide scatter of measurements for three crystals and 35% under the one measurement for a fourth, and of gapless layers only graphene has been compared, whose work function it put 0.3 eV too low."}, "notes": ["The layer's values leave out spin–orbit coupling.", "The free layer keeps the order of spins that it has within the crystal, though the crystal as a whole is antiferromagnetic, and no other was tried.", "r²SCAN can give a metal moments that the real one lacks, so the layer's may be false, and so may the bands that it has with them.", "The layer was relaxed with about 14 Å of vacuum between its images, keeping its symmetry, and wasn't tested for distortions or unstable vibrations. Its cell is converged to about 0.3% by its stress, with any steps made between relaxations in fixed cells.", "The space group and the ground state are the bulk crystal's, as are the sizes of the errors in the later notes, though their warnings about the method hold for the layer too.", "The remaining notes are on the crystal's structure and ground state.", "r²SCAN+rVV10 can give a metal moments that are too large, or that the real one lacks, and can choose the wrong order."], "caution": "Some of these results are doubtful; see the notes after them.", "structure": {"free_layer": {"layer_group_in_its_standard_setting": "p-3m1", "cell": {"a": 4.425, "b": 4.425, "gamma": 120.0}, "columns": ["element", "x", "y", "height_Å", "moment_within_its_sphere_μB"], "atoms": [["Ti", 0.0, 0.0, -1.619, 0.34], ["Ti", 0.3333, 0.6667, -0.525, 1.12], ["Ti", 0.6667, 0.3333, 0.525, 1.12], ["Ti", 0.0, 0.0, 1.619, 0.34], ["Pd", 0.6667, 0.3333, -2.124, 0.09], ["Pd", 0.3333, 0.6667, 2.124, 0.09], ["Bi", 0.3333, 0.6667, -3.513, -0.01], ["Bi", 0.6667, 0.3333, 3.513, -0.01]], "relaxed_in": "r²SCAN+rVV10"}, "bulk_crystal": {"cell": {"a": 4.467, "c": 9.667}, "sites": [["Ti", "2c", 0, 0, 0.1525], ["Ti", "2d", "1/3", "2/3", 0.046], ["Pd", "2d", "1/3", "2/3", 0.7779], ["Bi", "2d", "1/3", "2/3", 0.3532]], "relaxed_in": "r²SCAN+rVV10", "starting_structure": "a calculated one from the Alexandria database"}}, "values": {"exfoliation_energy_meV_per_Å2": 26.7, "exfoliation_energy_meV_per_atom": 58, "exfoliation_energy_from_a_better_stacking_meV_per_Å2": 27.0, "layer_band_gap_eV": 0.0, "layer_states_at_fermi_level_per_eV_per_atom": 0.36, "layer_work_function_eV": 4.5, "layer_magnetic_order": "ferromagnetic", "layer_net_moment_μB_per_formula_unit": 2.08, "layer_thickness_between_outermost_nuclei_Å": 7.03, "layer_strain_when_freed_percent": -0.9, "layer_spacing_in_the_crystal_Å": 9.67, "shortest_contact_between_layers_Å": 3.84}, "ground_state": {"method": "r²SCAN+rVV10", "program": "dft", "energy_above_hull_meV_per_atom": 69, "magnetic_order": "antiferromagnetic", "kind_of_order_is_decided_in_this_method": false}, "notes_on_the_results": {"notes": ["By an estimate from runs of rigid layers, the crystal would gain 0.2 meV/Å² by sliding its layers to another stacking.", "The shortest contact between the crystal's layers is Bi–Bi, which may be partly a chemical bond, unlike those in the van der Waals crystals of our tests.", "The remaining notes are on the crystal's structure and ground state.", "The magnetic order is undecided, since the lowest states are too close to rank with confidence."]}, "run_times": {"this_property": ["r²SCAN+rVV10 single point, 7 runs (spin-polarised): from 5 s (8 atoms, 169 k-points, cell with vacuum) to 2.3 min (16 atoms, 676 k-points) on 16 vCPUs (AMD EPYC), summing to 6.6 min.", "r²SCAN+rVV10 relaxation in a fixed cell, 5 runs (8 atoms, 169 k-points, spin-polarised, cell with vacuum): from 8 s (5 steps) to 13 s (8 steps) on 16 vCPUs (AMD EPYC), summing to 51 s.", "r²SCAN+rVV10 single point with band energies, 2 runs (8 atoms, 169 k-points, spin-polarised, cell with vacuum): 10 s (bands at 111 k-points) and 13 s (bands at 95 k-points) on 16 vCPUs (AMD EPYC).", "Together these used 2.1 vCPU-hours."]}}